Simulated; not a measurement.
{"formula": "NaCl", "space_group": "Fm-3m", "property": "Bader charges", "method": {"name": "r²SCAN, with Bader's analysis of the density", "program": "our DFT code", "known_error": "In our tests on over 100 crystals, our DFT code's and VASP's mean charges of an element differed by 0.01 e in the median, and by about 0.3 e at most, in perchlorates, where our DFT code's match a calculation with all the electrons."}, "notes": ["A Bader charge is not an oxidation state: in a salt it's usually smaller, and in an alloy it also counts how the atoms share the space.", "Our own script averages the atoms' charges, and gives any maximum of the density on a bond between two like atoms of a non-metal or metalloid to those atoms.", "The remaining notes are on the crystal's structure and ground state.", "The gap of a halide in r²SCAN is typically 25 to 35% too narrow, by our tests."], "structure": {"cell": {"a": 5.608}, "sites": [["Na", "4a", 0, 0, 0], ["Cl", "4b", 0.5, 0.5, 0.5]], "relaxed_in": "r²SCAN", "starting_structure": "a measured one from the Crystallography Open Database"}, "values": {"mean_charges_e": {"Na": 0.88, "Cl": -0.88}, "mean_basin_volumes_Å3": {"Na": 9.1, "Cl": 35.0}}, "ground_state": {"method": "r²SCAN", "program": "our DFT code", "energy_above_hull_meV_per_atom": 0, "magnetic_order": "none"}, "run_times": {"this_property": ["Our DFT code, r²SCAN single point with Bader charges (2 atoms, 1,024 k-points): 2 s on 4 vCPUs (AMD EPYC)."]}}